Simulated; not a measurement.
{"formula": "Ca2CrHfO6", "space_group": "P2_1/c", "property": "orbital make-up of the electronic states", "method": {"name": "r²SCAN+U (U = 1 eV on Cr), with Löwdin's projections of the states", "program": "our DFT code", "known_error": "In our tests on eleven compounds of Cr to Ni, VASP's U, which acts on other orbitals than our DFT code's, gave the d states 1 to 9 points more of the valence edge, in one made the lowest empty state another band's, and moved the d states' centre up by up to 0.4 eV and the anion's p down by up to 0.6 in the five where those were compared, while another choice of orbitals often changes a share by 10 to 60% of itself."}, "notes": ["Our DFT code projects the states on free atoms' orbitals, made orthogonal by Löwdin's method, and our own script averages over energy, so counts and shares are approximate.", "A shell's centre is the mean energy of the middle 80% of its filled states, over all its element's atoms, and its marks are the means around their 10% and 90% points. Its count includes its share of the bonds, so a formally empty shell has one too.", "What a shell has below the lowest energy that is counted, as in the 2s bands of N, O and F, is left out, so its count can be short.", "Energies are from the valence-band top, and states are counted down to −12 eV. A shell may have gaps between its marks, so its centre is a mean and needn't be a level. Weight in a distant band can pull a mark far out, and the centre too.", "The U lowers the filled states of the shell that it acts on and raises the empty ones, so these figures depend on its size.", "The shares of the highest filled and the lowest empty state are means over any states that are degenerate with them. Those within 0.3 eV can differ, since a flatter band nearby can outweigh that state.", "The rest of the states lies in shells that aren't named, such as most elements' outer s, or in no orbital, as between the atoms. Most metals' empty p shells aren't projected on, so their neighbours' counts and shares take in part of that weight.", "The empty d shell of Ca is projected on for the shares, and not for the counts.", "The d shell of Ca is wide enough to take in part of the neighbours' states, so its weight in the filled states can be too high.", "These states are calculated without spin–orbit coupling, which would split Hf 5d.", "The remaining notes are on the crystal's structure and ground state.", "r²SCAN+U can choose the wrong magnetic order, or give one to a crystal that really has none."], "caution": "The crystal's structure or ground state is in some doubt; see the notes after the results.", "structure": {"cell": {"a": 5.425, "b": 5.566, "c": 9.377, "beta": 125}, "sites": [["Ca", "4e", 0.237, 0.0467, 0.7489], ["Cr", "2a", 0, 0, 0], ["Hf", "2d", 0.5, 0, 0.5], ["O", "4e", 0.1528, 0.2133, 0.4521], ["O", "4e", 0.2375, 0.6982, 0.4563], ["O", "4e", 0.3243, 0.0249, 0.2382]], "relaxed_in": "r²SCAN+U (U = 1 eV on Cr)", "starting_structure": "a calculated one from the Alexandria database"}, "values": {"filled_shells": {"Cr 3d": {"electrons_per_atom": 3.9, "centre_eV": -3.13, "lower_mark_eV": -4.9, "upper_mark_eV": -0.2}, "Hf 5d": {"electrons_per_atom": 1.8, "centre_eV": -3.61, "lower_mark_eV": -4.9, "upper_mark_eV": -1.8}, "O 2p": {"electrons_per_atom": 5.1, "centre_eV": -2.64, "lower_mark_eV": -4.7, "upper_mark_eV": -1.0}}, "shares_within_0.3_eV_of_the_valence_band_top_percent": {"O 2p": 49, "Cr 3d": 45, "Ca 3d": 2, "Hf 5d": 1, "the rest": 4}, "shares_within_0.3_eV_of_the_conduction_band_bottom_percent": {"Cr 3d": 64, "O 2p": 29, "Ca 3d": 2, "Hf 5d": 1, "the rest": 3}, "shares_of_the_highest_filled_state_percent": {"O 2p": 51, "Cr 3d": 45, "Ca 3d": 1, "the rest": 3}, "shares_of_the_lowest_empty_state_percent": {"Cr 3d": 64, "O 2p": 27, "Hf 5d": 3, "Ca 3d": 2, "the rest": 3}, "other_spins_edge_below_the_valence_band_top_eV": 0.78, "other_spins_edge_above_the_conduction_band_bottom_eV": 1.43, "top_and_bottom_have_opposite_spins": false}, "ground_state": {"method": "r²SCAN+U", "program": "our DFT code", "energy_above_hull_meV_per_atom": 42, "magnetic_order": "ferromagnetic"}, "notes_on_the_results": {"notes": ["The remaining notes are on the crystal's structure and ground state.", "The electrons with a U may settle in several states, and this is the lowest that a search found in this cell.", "In our tests on oxides of tetravalent or pentavalent Cr, so narrow a gap in r²SCAN with a U was typically a quarter of HSE06's. So it may be several times too narrow, though the only one that we could set against measurement was too wide."]}, "run_times": {"this_property": ["Our DFT code, r²SCAN+U single point with density of states, 2 runs (20 atoms, 144 k-points, 800-point k-mesh for the density of states, spin-polarised): 2.0 to 2.3 min each on 16 vCPUs (AMD EPYC).", "Of these, the runs added for the analysis of the shells (methods run: r²SCAN+U) used 36 vCPU-minutes.", "Of these, the runs added for the analysis of the band edges (methods run: r²SCAN+U) used 31 vCPU-minutes.", "A calculation may also rest on runs that weren't added for it."]}}